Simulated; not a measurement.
{"formula": "CaV2O6", "space_group": "C2/m", "property": "relaxed structure and ground state", "method": {"name": "r²SCAN", "program": "VASP 6.6.1", "in_general": "The crystal is relaxed with density functional theory in VASP, a plane-wave PAW code, using r²SCAN, a meta-GGA functional, with spin. DFT starts from a learned potential's guess (PET-MAD or PET-OMat) where that lies near the starting structure, and from the starting structure too where the guess goes far. A few collinear magnetic orders are tried wherever a moment survives, and the relaxation keeps the starting symmetry unless such an order lowers it. All this is at 0 K, for perfectly ordered crystals, without zero-point energy, spin–orbit coupling, a Hubbard U or long-range dispersion forces. VASP gives the energies, forces and stresses, and our own optimiser moves the atoms and the cell, with the stress corrected for the finite cutoff."}, "structure": {"cell": {"a": 10.12, "b": 3.636, "c": 7.128, "beta": 103.48}, "sites": [["Ca", "2a", 0, 0, 0], ["V", "4i", 0.2364, 0, 0.6714], ["O", "4i", 0.0905, 0, 0.7288], ["O", "4i", 0.2459, 0, 0.3963], ["O", "4i", 0.3603, 0, 0.874]], "relaxed_in": "r²SCAN", "starting_structure": "a calculated one from the Materials Project", "before_relaxation": {"space_group": "C2/m", "cell": {"a": 10.053, "b": 3.643, "c": 7.138, "beta": 104.05}, "sites": [["Ca", "2a", 0, 0, 0], ["V", "4i", 0.2327, 0, 0.6695], ["O", "4i", 0.0832, 0, 0.723], ["O", "4i", 0.2498, 0, 0.3978], ["O", "4i", 0.3567, 0, 0.8769]]}}, "values": {"volume_Å3_per_atom": 14.17, "density_g_per_cm3": 3.1, "formation_energy_eV_per_atom": -2.83, "cohesive_energy_eV_per_atom": 5.97, "band_gap_eV": 3.19, "least_direct_gap_eV": 3.22, "magnetic_order": "none"}, "notes_on_the_results": {"notes": ["Relaxed CaV₂O₆: space group C2/m, 9 atoms in the primitive cell, 14.17 Å³ per atom, 3.10 g/cm³", "Neighbours: Ca has 6 O (2 at 2.32 and 4 at 2.35 Å) [CaO₆ octahedron, angles 79 to 101°]. V has 5 O (2 at 1.62 to 1.68 and 3 at 1.90 to 1.99 Å, the nearest two 109° apart). O1 has 1 V at 1.62 Å and 1 Ca at 2.32 Å. O2 has 3 V (2 at 1.90 and 1 at 1.99 Å). O3 has 1 V at 1.68 Å and 2 Ca at 2.35 Å. The shortest V–V distance is 3.11 Å, Ca–V 3.60 Å and Ca–Ca 3.64 Å.", "DFT ends in this structure both from the starting structure and from a learned potential's guess.", "Formation energy: −2.830 eV per atom, from fcc Ca (space group Fm-3m), bcc V (space group Im-3m) and O₂ molecules.", "Magnetism: no moments survive from a start with parallel spins.", "Band gap (r²SCAN): 3.19 eV, indirect, from the zone-boundary point k = (1, 0, 0) to the zone-boundary point k = (0.5, 0.5, 0). The least direct gap is 3.22 eV, at the zone-boundary point k = (1, 0, 0). Here k is in the reciprocal axes of the conventional cell."]}, "run_times": {"this_calculation": ["VASP, r²SCAN single point, 3 runs (9 atoms): from 2.1 min (45 k-points, spin-polarised, light settings) to 3.3 min (192 k-points) on 4 vCPUs, summing to 8.0 min.", "The learned potential PET-OMat, finite-difference Hessian to precondition DFT's relaxation, 3 runs (9 atoms): 9 to 10 s each on 4 vCPUs (Intel Xeon), summing to 28 s.", "VASP, r²SCAN relaxation, 3 runs (9 atoms): from 4.7 min (30 k-points, 5 steps) to 8.6 min (36 k-points, 10 steps) on 4 vCPUs (AMD EPYC), summing to 18 min.", "VASP, r²SCAN single point with band energies (9 atoms, 100 k-points, bands at 167 k-points): 2.8 min on 16 vCPUs (AMD EPYC).", "Together these used 2.5 vCPU-hours."]}}